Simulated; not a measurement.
{"formula": "Mg3SeS2", "space_group": "Immm", "property": "electric field gradients and quadrupole couplings", "method": {"name": "r²SCAN", "program": "dft", "known_error": "In our tests on 74 crystals, 83 quadrupole couplings of various elements lay typically 10% from the measured ones, and within 25% four times in five, though small ones can be far off."}, "notes": ["The gradients are for atoms at rest. Vzz is the tensor's principal value of largest size. A coupling is the size of eQVzz/h, for the isotope's tabulated quadrupole moment Q (Stone, IAEA, INDC(NDS)-0833, 2021). A site's number counts its element's sites in the structure's order.", "The remaining notes are on the crystal's structure and ground state.", "The gap in r²SCAN is typically 20 to 30% too narrow, by our tests."], "structure": {"cell": {"a": 3.74, "b": 5.302, "c": 11.236}, "sites": [["Mg", "2a", 0, 0, 0], ["Mg", "4i", 0, 0, 0.3254], ["Se", "2d", 0.5, 0, 0.5], ["S", "4j", 0.5, 0, 0.1665]], "relaxed_in": "r²SCAN", "starting_structure": "a calculated one from the Alexandria database"}, "values": {"sites": {"Mg1": {"Vzz_1e21_V_per_m2": -0.45, "asymmetry": 0.13, "Vzz_axis": "along b (towards a neighbouring Se)", "isotope": "25Mg", "quadrupole_coupling_size_MHz": 2.19, "highest_NQR_line_MHz": 0.655}, "Mg2": {"Vzz_1e21_V_per_m2": 0.28, "asymmetry": 0.0, "Vzz_axis": "along b (towards a neighbouring S)", "isotope": "25Mg", "quadrupole_coupling_size_MHz": 1.34, "highest_NQR_line_MHz": 0.403}, "Se": {"Vzz_1e21_V_per_m2": -2.17, "asymmetry": 0.4}, "S": {"Vzz_1e21_V_per_m2": 0.44, "asymmetry": 0.39, "isotope": "33S", "quadrupole_coupling_size_MHz": 0.746, "highest_NQR_line_MHz": 0.382}}}, "ground_state": {"method": "r²SCAN", "program": "dft", "energy_above_hull_meV_per_atom": 15, "magnetic_order": "none"}, "run_times": {"this_property": ["r²SCAN single point with electric field gradients (6 atoms, 320 k-points): 5 s on 4 vCPUs (AMD EPYC)."]}}